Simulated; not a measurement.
{"material": "amorphous B₄₅Si₃₂N₂₃ at 2.459 g/cm³", "nominal_atomic_percent": {"B": 45.0, "N": 23.0, "Si": 32.0}, "how_its_cells_were_made": "Learned potentials (NEPs) cooled 6 melts of about 100 atoms (starting temperature 3000 to 3400 K) at 6.6 to 29 K/ps, at the stated density. Of several coolings of each, the amorphous one of lowest energy was annealed by the learned potential PET-MAD. The amorphous ones were 6 from NEP89. VASP, in r²SCAN+rVV10 without spin, then relaxed each glass's atoms at 0 K. Springs hindered gas molecules from forming while it was hot. The density is an input. So fast a quench leaves far more dangling bonds than a real film has, and the composition may really crystallise or unmix.", "caution": "Some of these results are doubtful; see the notes after them.", "cell": "Number 4 of 6. One cell's values scatter about the glass's.", "atoms_in_the_cell": {"B": 45, "N": 23, "Si": 32}, "structure": {"method": "A learned potential's quench, last relaxed in r²SCAN+rVV10 by our DFT code.", "cubic_cell_side_angstrom": 10.486, "positions_angstrom": {"B": [[0.94, 0.3, 9.27], [0.38, 2.0, 9.56], [8.77, 7.56, 6.41], [3.88, 2.83, 3.14], [7.78, 7.78, 1.87], [9.87, 0.2, 9.7], [6.86, 5.79, 4.83], [9.95, 1.85, 7.13], [7.16, 7.13, 5.87], [7.64, 9.37, 8.47], [5.08, 8.52, 4.75], [6.57, 1.73, 7.08], [7.03, 7.69, 8.77], [2.69, 0.2, 5.94], [6.39, 2.28, 3.2], [10.4, 4.4, 8.01], [4.23, 3.48, 7.29], [2.84, 2.55, 8.15], [8.7, 7.9, 8.15], [7.8, 9.48, 2.39], [7.71, 4.7, 0.53], [6.01, 8.97, 7.85], [7.83, 8.76, 5.54], [2.59, 3.64, 5.22], [1.59, 0.79, 4.91], [8.74, 9.19, 7.02], [10.41, 2.29, 0.77], [10.27, 3.49, 5.51], [6.12, 8.53, 6.08], [3.16, 8.55, 8.74], [3.61, 3.81, 9.08], [8.28, 9.73, 4.15], [5.08, 1.85, 1.19], [1.47, 3.07, 7.33], [3.11, 6.86, 9.15], [2.13, 1.6, 9.5], [3.79, 9.47, 10.03], [4.55, 9.48, 8.47], [6.06, 7.25, 7.31], [7.13, 9.86, 6.75], [2.1, 9.57, 9.64], [7.7, 6.64, 7.48], [0.49, 9.32, 10.23], [8.24, 0.05, 9.65], [7.57, 3.52, 8.6]], "N": [[7.1, 0.76, 6.19], [7.49, 3.61, 10.07], [3.81, 4.0, 5.92], [1.31, 3.42, 5.93], [5.2, 1.72, 10.24], [0.85, 1.13, 3.9], [9.73, 4.71, 6.56], [10.2, 3.72, 3.84], [6.34, 1.67, 1.89], [4.65, 4.45, 8.33], [5.29, 2.34, 6.7], [3.84, 2.26, 1.81], [2.65, 3.32, 3.79], [7.21, 2.15, 8.28], [9.47, 2.26, 5.87], [5.21, 2.87, 3.78], [8.06, 4.55, 1.95], [7.69, 2.35, 3.85], [3.08, 4.1, 10.37], [1.06, 2.73, 1.57], [0.12, 2.82, 8.13], [9.19, 2.0, 1.56], [6.78, 4.5, 5.68]], "Si": [[3.27, 7.3, 4.5], [2.56, 8.72, 2.74], [9.36, 8.37, 3.08], [10.2, 6.34, 5.73], [6.86, 1.96, 9.93], [7.13, 6.74, 0.18], [5.39, 3.53, 5.36], [10.07, 5.52, 9.86], [1.12, 2.67, 3.28], [5.35, 6.54, 3.74], [10.36, 7.68, 9.16], [7.9, 4.76, 7.06], [8.76, 3.16, 2.79], [1.52, 6.02, 8.23], [8.09, 6.0, 3.03], [7.9, 0.78, 1.32], [3.08, 5.79, 0.37], [0.93, 6.08, 1.41], [5.94, 8.91, 2.91], [0.62, 8.44, 1.54], [4.59, 6.16, 8.13], [3.89, 1.2, 7.07], [3.58, 9.75, 4.48], [8.31, 1.17, 5.0], [4.34, 8.68, 1.26], [10.22, 10.42, 7.52], [10.37, 5.57, 3.53], [1.96, 9.38, 7.28], [2.53, 2.65, 0.67], [3.98, 0.81, 9.44], [1.7, 7.27, 6.27], [5.07, 6.47, 1.39]]}}, "density": {"method": "It's an input.", "g_per_cm3": 2.46}, "pressure": {"method": "The static pressure at that density, in r²SCAN+rVV10 by our DFT code.", "known_error": "It was within 1.5 GPa of VASP's in 19 films. It depends on the quench, and isn't a prediction of a deposited film's stress.", "gpa": -1.7}, "thermal_conductivity": {"method": "Calculated by the harmonic theory of Allen and Feldman, in r²SCAN+rVV10 without spin, by our plane-wave PAW DFT code. That relaxed the cell's atoms again at its volume, to 0.003 eV/Å, and found its force constants by perturbation theory, at 500 eV and the k-point (¼, ¼, ¼). They were interpolated to 4×4×4 wavevectors. The long-ranged forces of the Born charges are left out in this cell, where the filled and empty levels at that k-point, which may be a defect's, lie within 0.5 eV, and the levels there are smeared by 0.05 eV. A mode's diffusivity sums its couplings to the others by the heat flux, and we gave that sum's delta function a Gaussian's standard deviation of 1.7 meV, which is four spacings of the lower half of the modes. The modes have Bose–Einstein statistics, and the structure is frozen at every temperature. Anharmonicity, the long free paths of sound waves, any electrons' heat and a film's interfaces are left out.", "known_error": "It failed its check, and can read far too low. For 17 films of silicon nitride, silicon and carbon at room temperature, it gave a median 0.7 of the measured value, and 0.4 to 1.0 for eight in ten. It told them apart no better than one constant does. Hydrogenated silicon came out at a third of the measured value, and a bulk diamond-like carbon at under a tenth. Three carbon films read 0.8 to 1.5 at room temperature, and 0.4 to 0.9 at 100 K.", "cautions": ["Some of these results are doubtful; see the notes after them."], "at_300_k_w_per_m_k": 0.944, "along_x_y_and_z_at_300_k_w_per_m_k": [0.96, 0.764, 1.11], "by_temperature_w_per_m_k": {"100 K": 0.404, "150 K": 0.613, "200 K": 0.763, "250 K": 0.868, "300 K": 0.944, "400 K": 1.04, "500 K": 1.09, "600 K": 1.13}, "notes_on_the_results": {"cautions": ["In this cell, halving or doubling the Gaussian changes the value at 100 K by 12%."]}}, "notes_on_the_results": {"caution": ["Some or all of this glass's cells have partly unmixed, into domains about as wide as a cell. So the values can depend on the cell's size, and needn't be a uniform glass's."]}, "run_times": ["r²SCAN+rVV10 relaxation, perturbation theory and Allen–Feldman sums in our DFT code (100 atoms): 427 s on 16 vCPUs (AMD EPYC)."]}